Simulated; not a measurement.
{"series": "surface segregation, as the face changes (dopant: C; its sublattice: anion sites; crystal: InAs; cover: none)", "what_changes": "the face", "about": "These values are gathered from the members' own records, and the series may have further members that aren't given here. A pair of members is compared in the methods that have both. The methods disagree on it if two put it in opposite orders, each by more than any stated margin, and it's otherwise too close to tell if one is within that margin. Signs are counted likewise. A percentage is null where the mean size is within the margin. Agreement between methods doesn't show that they're right.", "quantities": [{"quantity": "the segregation energy from a deep layer to the lowest site in the outermost layer of the atoms that it replaces, with any cover left in place, in eV", "methods_and_checks": ["Plane-wave PAW DFT on slabs in the DFT code, with no zero-point terms. The structures were relaxed with r²SCAN+rVV10, and any other method is a single point on those. This sort of step missed our check against measurements. Against 6 measured segregation enthalpies on Si(001) and Ge(001), r²SCAN+rVV10 was off by 0.29 eV on average (53% of their mean size), and too low in 4. On the same structures the error was 0.30 eV (53%) in HSE06-D3(BJ), 0.26 eV (47%) in rev-vdW-DF2, 0.28 eV (51%) in RPBE. Of 9 differences over 0.3 eV between those cases, r²SCAN+rVV10 had the right sign in 8, and was off by 0.39 eV (72%) on average. The references are all one laboratory's, from growth that may not have reached equilibrium, and no compound was checked. RPBE has no dispersion term, so can put a state that dispersion binds, as it does a large adsorbed molecule, far too high. The methods' agreement is therefore also counted without it. "], "members": [{"member": "(001)-β2(2×4)", "note": "Its own record lists a doubt. The program warned of one of its states in HSE06-D3(BJ).", "r²SCAN+rVV10": -0.06, "HSE06-D3(BJ)": -0.31, "rev-vdW-DF2": 0.15, "RPBE": 0.06}, {"member": "(110)", "note": "The program warned of one of its states in HSE06-D3(BJ).", "r²SCAN+rVV10": 0.13, "HSE06-D3(BJ)": -0.16, "rev-vdW-DF2": 0.5, "RPBE": 0.39}, {"member": "(111)B-2×2", "r²SCAN+rVV10": -0.48, "HSE06-D3(BJ)": -0.88, "rev-vdW-DF2": -0.07, "RPBE": -0.08}], "agreement": {"margin": 0.03, "all methods but RPBE": {"on_each_member's_sign": {"agree": 1, "disagree": 2}, "on_each_pair's_order": {"agree": 3, "disagree": 0}}, "all methods": {"on_each_member's_sign": {"agree": 1, "disagree": 2}, "on_each_pair's_order": {"agree": 3, "disagree": 0}}, "HSE06-D3(BJ) against r²SCAN+rVV10": {"on_each_member's_sign": {"agree": 2, "disagree": 1}, "on_each_pair's_order": {"agree": 3, "disagree": 0}, "mean_difference": -0.313, "mean_absolute_difference_as_percent_of_the_mean_size": 140.3, "mean_absolute_difference_in_changes_between_members_as_percent_of_their_mean_size": 24.6}, "rev-vdW-DF2 against r²SCAN+rVV10": {"on_each_member's_sign": {"agree": 2, "disagree": 1}, "on_each_pair's_order": {"agree": 3, "disagree": 0}, "mean_difference": 0.33, "mean_absolute_difference_as_percent_of_the_mean_size": 147.8, "mean_absolute_difference_in_changes_between_members_as_percent_of_their_mean_size": 32.8}, "RPBE against r²SCAN+rVV10": {"on_each_member's_sign": {"agree": 2, "disagree": 1}, "on_each_pair's_order": {"agree": 3, "disagree": 0}, "mean_difference": 0.26, "mean_absolute_difference_as_percent_of_the_mean_size": 116.4, "mean_absolute_difference_in_changes_between_members_as_percent_of_their_mean_size": 45.9}}}, {"quantity": "the segregation energy from a deep layer to the lowest site in the second outermost layer of the atoms that it replaces, with any cover left in place, in eV", "methods_and_checks": ["Plane-wave PAW DFT on slabs in the DFT code, with no zero-point terms. The structures were relaxed with r²SCAN+rVV10, and any other method is a single point on those. This sort of step missed our check against measurements. Against 6 measured segregation enthalpies on Si(001) and Ge(001), r²SCAN+rVV10 was off by 0.29 eV on average (53% of their mean size), and too low in 4. On the same structures the error was 0.30 eV (53%) in HSE06-D3(BJ), 0.26 eV (47%) in rev-vdW-DF2, 0.28 eV (51%) in RPBE. Of 9 differences over 0.3 eV between those cases, r²SCAN+rVV10 had the right sign in 8, and was off by 0.39 eV (72%) on average. The references are all one laboratory's, from growth that may not have reached equilibrium, and no compound was checked. RPBE has no dispersion term, so can put a state that dispersion binds, as it does a large adsorbed molecule, far too high. The methods' agreement is therefore also counted without it. "], "members": [{"member": "(001)-β2(2×4)", "note": "Its own record lists a doubt. The program warned of one of its states in HSE06-D3(BJ).", "r²SCAN+rVV10": -0.28, "HSE06-D3(BJ)": -0.47, "rev-vdW-DF2": -0.09, "RPBE": -0.22}, {"member": "(110)", "note": "The program warned of one of its states in HSE06-D3(BJ).", "r²SCAN+rVV10": -0.05, "HSE06-D3(BJ)": -0.08, "rev-vdW-DF2": 0.0, "RPBE": -0.02}, {"member": "(111)B-2×2", "r²SCAN+rVV10": 0.03, "HSE06-D3(BJ)": 0.01, "rev-vdW-DF2": 0.03, "RPBE": -0.05}], "agreement": {"margin": 0.03, "all methods but RPBE": {"on_each_member's_sign": {"agree": 1, "disagree": 0, "too_close_to_tell": 2}, "on_each_pair's_order": {"agree": 2, "disagree": 0, "too_close_to_tell": 1}}, "all methods": {"on_each_member's_sign": {"agree": 1, "disagree": 0, "too_close_to_tell": 2}, "on_each_pair's_order": {"agree": 2, "disagree": 0, "too_close_to_tell": 1}}, "HSE06-D3(BJ) against r²SCAN+rVV10": {"on_each_member's_sign": {"agree": 2, "disagree": 0, "too_close_to_tell": 1}, "on_each_pair's_order": {"agree": 3, "disagree": 0}, "mean_difference": -0.08, "mean_absolute_difference_as_percent_of_the_mean_size": 66.7, "mean_absolute_difference_in_changes_between_members_as_percent_of_their_mean_size": 54.8}, "rev-vdW-DF2 against r²SCAN+rVV10": {"on_each_member's_sign": {"agree": 1, "disagree": 0, "too_close_to_tell": 2}, "on_each_pair's_order": {"agree": 2, "disagree": 0, "too_close_to_tell": 1}, "mean_difference": 0.08, "mean_absolute_difference_as_percent_of_the_mean_size": 66.7, "mean_absolute_difference_in_changes_between_members_as_percent_of_their_mean_size": 61.3}, "RPBE against r²SCAN+rVV10": {"on_each_member's_sign": {"agree": 1, "disagree": 0, "too_close_to_tell": 2}, "on_each_pair's_order": {"agree": 2, "disagree": 0, "too_close_to_tell": 1}, "mean_difference": 0.00333, "mean_absolute_difference_as_percent_of_the_mean_size": 47.2, "mean_absolute_difference_in_changes_between_members_as_percent_of_their_mean_size": 45.2}}}]}